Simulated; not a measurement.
{"formula": "V12Cr", "space_group": "R-3m", "property": "magnetic ordering temperature, exchange couplings and magnons", "method": {"name": "r²SCAN linear response, with a classical Monte Carlo", "program": "The DFT code and UppASD 6.0.2"}, "notes": ["The spins are turned slightly, with all the electrons free to relax, and the energy is mapped on E = −Σ J e·e over pairs of unit vectors, so a positive J favours parallel spins.", "The Curie–Weiss temperature is much rougher than an ordering temperature, and can have the wrong sign where couplings compete.", "A coupling's neighbours are the number of such pairs that an atom of its first site has, on average.", "An element's sites are numbered as they come in the structure.", "The remaining notes are on the crystal's structure and ground state.", "r²SCAN can give a metal moments that are too large, or that the real one lacks, and can choose the wrong order."], "caution": "Some of these results are doubtful; see the notes after them.", "structure": {"cell": {"a": 4.888, "c": 25.739}, "sites": [["V", "6c", 0, 0, 0.1673], ["V", "6c", 0, 0, 0.3516], ["V", "6c", 0, 0, 0.4558], ["V", "18h", 0.1652, 0.8348, 0.7411], ["Cr", "3a", 0, 0, 0]], "relaxed_in": "r²SCAN", "starting_structure": "a calculated one from the Open Quantum Materials Database"}, "values": {"curie_temperature_K": 364, "mean_field_temperature_K": 672, "curie_weiss_temperature_K": -837, "model_keeps_the_order": true, "magnon_bandwidth_meV": 476, "mean_spins_with_what_they_induce_μB": {"V1": 0.87, "V3": 0.98, "Cr": 0.29}, "chief_couplings": [{"pair": "V3–V3", "distance_Å": 2.27, "neighbours": 1, "spins": "parallel", "J_meV": 18.9}, {"pair": "V3–V3", "distance_Å": 4.89, "neighbours": 6, "spins": "parallel", "J_meV": -8.0}, {"pair": "V1–V1", "distance_Å": 2.82, "neighbours": 3, "spins": "parallel", "J_meV": -5.3}, {"pair": "V1–V1", "distance_Å": 4.89, "neighbours": 6, "spins": "parallel", "J_meV": -2.5}, {"pair": "V1–V3", "distance_Å": 3.04, "neighbours": 6, "spins": "opposed", "J_meV": -33.6}, {"pair": "V1–V3", "distance_Å": 7.43, "neighbours": 1, "spins": "opposed", "J_meV": -6.7}, {"pair": "V1–Cr", "distance_Å": 4.31, "neighbours": 1, "spins": "parallel", "J_meV": 6.3}]}, "ground_state": {"method": "r²SCAN", "program": "dft", "energy_above_hull_meV_per_atom": null, "magnetic_order": "ferrimagnetic"}, "notes_on_the_results": {"notes": ["In this calculation it is a metal. The moments on V2 (0.14 μB) and V4 (0.19 μB) count as induced, and not as spins. Induced moments are by Hirshfeld's partitioning. The spins of Cr are given the atoms' own moments, by Hirshfeld's partitioning, since the DFT code's figure for the moment that turns with each is much smaller, or of the other sign. The magnons depend on that choice, and are rough.", "All of one atom's couplings add up to: V1 +193, V3 +161, Cr +14.3 meV. In such a sum each counts as positive where it favours this order. The model fades them out between 12 and 24 Å, and each sum is of the faded ones, though the chief couplings are given whole. In the model, parallel spins lie 157 meV per spin above this order, with the structure held.", "In the model this order is stable against every small turn, so no spiral, canting or other order lies lower.", "Moments this small change their size as they turn, which the model leaves out, so the temperatures may be wrong by a factor of two or more.", "The magnons are from linear spin-wave theory without anisotropy, and no stiffness is given for the long waves, since it would rest on the net moment, and these spins don't add up to the crystal's. The higher magnons would be broadened by the electrons' spin flips. The model holds these small moments at a fixed size, so its magnons may be far off.", "The response is on a k-mesh of 500 points, with a smearing of 0.1 eV.", "A metal's distant couplings converge slowly. In our test on 142 metals of up to 16 atoms, by the force theorem, a k-mesh 1.5 times as fine, with the couplings faded out by 36 Å, changed the mean-field temperature by a median 1%. It changed those stiffnesses and magnon speeds that we would give as values by a median 3%, and one in ten by over 14%, and it reversed the order's stability against small turns in 9 of the metals.", "The remaining notes are on the crystal's structure and ground state.", "The energy above the hull isn't given, since it didn't pass our checks."]}, "run_times": {"this_property": ["r²SCAN single point (13 atoms, 108 k-points, spin-polarised, light settings): 21 s on 4 vCPUs (Intel Xeon).", "r²SCAN single point with exchange couplings (13 atoms, 500 k-points, spin-polarised): 36 min on 8 vCPUs (Intel Xeon).", "UppASD, classical Heisenberg Monte Carlo temperature scan with the model's ground state and spin waves (5 spins and 4,052 couplings per cell, supercells of some thousands of spins): 4.9 min on 4 vCPUs (AMD EPYC).", "Together these used 5.1 vCPU-hours."]}}